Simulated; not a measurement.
{"formula": "MgSiO3", "space_group": "R-3", "property": "point defect", "of": {"defect": "N on O's site"}, "method": {"name": "HSE06 supercell at one k-point, with the atoms held where r²SCAN left them after a search in PBEsol, and corrected for its size", "program": "VASP 6.6.1, with our DFT code for the band gap and the permittivities, and pydefect 0.10.1 for the correction"}, "notes": ["Charges from +3 to −1 were calculated, in a supercell of 80 atoms whose images lie 9.5 Å apart. There, at one mean-value k-point, away from Γ, VASP relaxed 18 defect structures with PBEsol, and then, with r²SCAN, the best at each charge that the defect held. A relaxation stops, often at its first step in the second functional, once it is predicted to gain under 4 meV more in the first or 8 meV in the second, and that gain is counted. One that runs out of steps may have up to 50 meV left. The size correction (after Kumagai and Oba) uses a static permittivity of 9.2 to 9.3 by axis.", "Only the nearest neighbours are listed, so longer bonds may be left out.", "The remaining notes are on the crystal's structure and ground state.", "The gap in r²SCAN is typically 20 to 30% too narrow, by our tests."], "caution": "Some of these results are doubtful; see the notes after them.", "values": {"host_band_gap_eV": 8.13, "stable_charges": [3, 2, 0, -1], "transition_levels": [{"charges": "+3/+2", "above_valence_band_eV": 0.68, "below_conduction_band_eV": 7.46}, {"charges": "+2/0", "above_valence_band_eV": 1.67, "below_conduction_band_eV": 6.47}, {"charges": "0/-1", "above_valence_band_eV": 3.19, "below_conduction_band_eV": 4.95}]}, "structure": {"cell": {"a": 4.731, "c": 13.562}, "sites": [["Mg", "6c", 0, 0, 0.1404], ["Si", "6c", 0, 0, 0.3422], ["O", "18f", 0.0113, 0.3807, 0.9264]], "relaxed_in": "r²SCAN", "starting_structure": "a calculated one from the Materials Project"}, "ground_state": {"method": "r²SCAN", "program": "our DFT code", "energy_above_hull_meV_per_atom": 109, "magnetic_order": "none"}, "notes_on_the_results": {"notes": ["VASP then ran HSE06 on five of the defect's structures and on the perfect cell, with the atoms held. Those are the states that were stable in r²SCAN or might become so, and the hybrid hasn't tested any other charge. The valence-band top is the perfect cell's highest level, moved by r²SCAN's step from its k-point to the true top, and the gap of 8.1 eV is HSE06's by our DFT code.", "As the Fermi level rises through the gap, the defect's charge goes from +3 to +2, then 0, then −1. (+3/+2) lies 0.68 eV above the valence-band top and 7.46 eV below the conduction-band bottom. (+2/0) lies 1.67 eV above the valence-band top and 6.47 eV below the conduction-band bottom. It takes more than one electron at once (negative U), and there the charge +1 lies 0.30 eV higher. (0/−1) lies 3.19 eV above the valence-band top and 4.95 eV below the conduction-band bottom.", "Counting from the valence-band top, the study from r²SCAN's energies, in the same gap, has (+3/+2) at 0.56 eV; (+2/0) at 1.63 eV; (0/−1) at 3.32 eV.", "At a charge of −1, it has 2 Si at 1.72 to 1.77 Å and 2 Mg at 1.97 to 2.08 Å, where O had 2 Si at 1.76 to 1.83 Å and 2 Mg at 1.99 to 2.17 Å. At a charge of 0, with one unpaired electron and 77% of the atoms' spin on one N, it has 2 Si at 1.79 to 1.84 Å and 2 Mg at 2.04 to 2.22 Å, where O had 2 Si at 1.76 to 1.83 Å and 2 Mg at 1.99 to 2.17 Å. At a charge of +2, with one unpaired electron and 71% of the atoms' spin on one N, it has 1 O at 1.43 Å, 1 Si at 1.89 Å and 2 Mg at 2.13 to 2.18 Å, where O had 2 Si at 1.76 to 1.83 Å and 2 Mg at 1.99 to 2.17 Å (of which 1 Si is now 2.69 Å away), and lies 0.7 Å off the site, and one O atom has moved 0.9 Å towards the defect's site. At a charge of +3, it has 2 O at 1.45 to 1.59 Å, 1 Si at 1.84 Å and 1 Mg at 2.14 Å, where O had 2 Si at 1.76 to 1.83 Å and 2 Mg at 1.99 to 2.17 Å (of which 1 Mg is now 2.53 Å away and 1 Si is now 3.06 Å away), and lies 1.0 Å off the site, and one O atom has moved 1.0 Å towards the defect's site.", "At a charge of +2, HSE06 leaves a force of 0.7 eV/Å, net of any in the perfect cell, on an atom, so that state might gain up to some tenths of an eV by relaxing.", "In the study in r²SCAN, the last hole at a charge of +3 is bound hardly more deeply, if at all, than one that traps itself in the perfect crystal, which gains 0.93 eV with its self-interaction avoided. So it may belong or pass to the host, and that charge may not be stable. HSE06 often makes so wide a gap too narrow, by a few tenths of an eV or, in the widest, by over 2 eV, so levels may lie further from one edge or both than is given, and one just inside the true gap may be missed.", "The remaining notes are on the crystal's structure and ground state.", "The crystal lies 109 meV per atom above another structure of this formula, a measured one (COD 1548551) in space group P2_1/c."], "on_the_method": {"known_error": "Only two deep acceptors' levels were checked, which were 0.06 and 0.13 eV deeper than measured."}}, "run_times": {"this_property": ["Our DFT code, r²SCAN single point (10 atoms, 100 k-points): 5 s on 4 vCPUs (AMD EPYC).", "Our DFT code, HSE06 single point with band energies (10 atoms, 4×4×4 k-mesh, bands at 1 k-point): 11 s on 16 vCPUs (AMD EPYC).", "Our DFT code, r²SCAN single point with band energies (10 atoms, 6×6×6 k-mesh, bands at 4 k-points): 7 s on 4 vCPUs (AMD EPYC).", "Our DFT code, r²SCAN DFPT Γ-point phonons, permittivity and Born charges with their ground state (10 atoms, 100 k-points, further k-points of its own for the field's response): 11 s on 16 vCPUs (AMD EPYC).", "pydefect, finite-size charge corrections, 24 runs: 2 to 3 s each on 4 vCPUs, summing to 51 s.", "Its runs, timed or not, include those on the perfect crystal, and the semilocal search for the defect's structures."]}}